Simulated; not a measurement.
{"formula": "MnCoAs2", "space_group": "Pnnm", "property": "plasma frequency and Fermi velocity", "method": {"name": "r²SCAN", "program": "The DFT code and BoltzTraP2 26.3.1", "known_error": "In our tests on 28 metals, its plasma frequencies missed the measured ones by 13% in the median and were mostly too high, most of all in the magnets Fe and FeSn, at 1.7 and 2.6 times the measured."}, "notes": ["BoltzTraP2 interpolated the bands from 1859 irreducible k-points. The sums over the Fermi surface are at 300 K, without spin–orbit coupling. The plasma frequency is Drude's, unscreened. All electrons are taken to have one mean free path λ, which isn't calculated. Correlations that make electrons heavier are left out.", "These are the figures of the magnetic order that is given, and can change much with that order.", "The remaining notes are on the crystal's structure and ground state.", "The crystal's relaxation began in space group Pmn2_1 with 8 atoms in the primitive cell, and ended within 0.03 Å of the higher symmetry of space group Pnnm.", "r²SCAN puts the magnetic metals Cr, Fe and Co too low in energy beside many of their compounds, so one that has been made can seem unstable, most of all where that element is among its competing phases.", "r²SCAN can give a metal moments that are too large, or that the real one lacks, and can choose the wrong order."], "values": {"plasma_frequency_eV": 5.05, "rms_fermi_velocity_1e5_m_per_s": 6.7, "resistivity_times_mean_free_path_1e-16_ohm_m2": 13.6, "lowest_plasma_frequency_eV": 4.96, "highest_plasma_frequency_eV": 5.12, "resistivity_times_mean_free_path_along_best_axis_1e-16_ohm_m2": 13.2, "resistivity_times_mean_free_path_along_worst_axis_1e-16_ohm_m2": 14.2, "spin_polarisation_of_current_percent": 71}, "structure": {"cell": {"a": 5.23, "b": 6.378, "c": 3.723}, "sites": [["Mn", "2a", 0, 0, 0], ["Co", "2d", 0, 0.5, 0.5], ["As", "4g", 0.2348, 0.3387, 0]], "relaxed_in": "r²SCAN", "starting_structure": "a calculated one from the Open Quantum Materials Database"}, "ground_state": {"method": "r²SCAN", "program": "dft", "energy_above_hull_meV_per_atom": 60, "magnetic_order": "ferromagnetic"}, "notes_on_the_results": {"notes": ["The plasma frequency is 5.12 eV along a, 5.07 along c and 4.96 along b, with a root mean square of 5.05.", "The resistivity times λ is 13.2 × 10⁻¹⁶ Ω m² along a, 13.4 along c and 14.2 along b, with a harmonic mean of 13.6.", "The mean plasma frequency is 4.67 eV for the majority spin and 1.93 eV for the minority spin, which add in squares. In these sums the two spins have 0.24 and 0.10 states per eV and atom, with root-mean-square velocities of 7.32 and 4.78 × 10⁵ m/s. With one relaxation time, the current's spin polarisation is 71%, in favour of the majority spin."]}, "run_times": {"this_property": ["r²SCAN single point with band energies, 10 runs (8 atoms, 700 k-points, spin-polarised): from 13 s (bands at 357 k-points) to 60 s (bands at 320 k-points) on 16 vCPUs, summing to 5.2 min.", "BoltzTraP2, band interpolation and Boltzmann transport, 4 runs (8 atoms): from 14 s (11 bands, 117 irreducible k-points) to 40 s (12 bands, 1,859 irreducible k-points) on 4 vCPUs (AMD EPYC), summing to 90 s.", "Together these used 89 vCPU-minutes."]}}